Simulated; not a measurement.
{"material": "amorphous Al₆₉Y₂₅Si₆ oxide", "family": "silicate glasses and oxynitrides", "design": {"base": "Al", "second": "Y", "second_percent": 25, "third": "Si", "third_percent": 6, "fourth": null, "fourth_percent": 0, "nitrogen": 0}, "nominal_atomic_percent": {"Al": 27.27, "O": 60.47, "Si": 2.37, "Y": 9.88}, "method": "One cell of this glass, which learned potentials quenched from the melt and DFT then relaxed. One cell's values scatter about the glass's. Springs kept the hot anions from pairing. So fast a quench leaves more disorder than a real glass has, and the composition may really crystallise or unmix. VASP then calculated the cells in r²SCAN+rVV10 at one k-point, without spin. A cell counts as relaxed if no force is over 0.15 eV/Å. A learned potential proposes how the ions follow a strain or a field, and directions in which it slides are pinned. That can leave one cell's modulus a fifth too high. The moduli are Voigt's averages, an upper bound. Neighbours are counted within 1.32 times the cation's usual distance to its three nearest anions, and their means are over the cations. The mean bond length averages each kind of bond's median. The formation energy is from the elements' crystals and molecules, whose runs had their own cutoff and k-meshes, with no correction. The electrons' responses are plain r²SCAN's. The spectrum is of independent electrons on a finer mesh, with the empty bands raised by HSE06's shift. Tauc's line is fitted where α is 30,000 to 200,000 per cm, and no gap is given where it ends well below the cells' lowest transitions. The index is at 633 nm, from ε∞ in a finite field, with that spectrum's dispersion.", "check_against_measurements": {"summary": "Against measurements on dense films and bulk glasses of oxides and oxynitrides, this method's mean error, and its root-mean-square error in a change, were: density 1% low and 5% (45 cases); Young's modulus 18% low and 21% (29 cases); index 1% high and 3% (34 cases); dielectric constant κ 3% low and 37% (76 cases); Tauc gap 13% low and 23% (31 cases, and 1 with no value). Over amorphous materials of all sorts, they were 1% high and 2% for 50 bond lengths, and 1% high and 13% for 53 coordination numbers. No formation energy or thermal conductivity was compared.", "properties": {"density": {"bar": "met", "least_change_taken_as_resolved": "12%"}, "Young's modulus": {"bar": "missed, with an error in a change of 21% (23% among films), against a bar of 11% and 64% for predicting no change", "least_change_taken_as_resolved": "26%"}, "refractive index": {"bar": "missed, with an error in a change of 4.1% among films, against a bar of 3.5% and 19% for predicting no change", "least_change_taken_as_resolved": "7%"}, "dielectric constant κ": {"bar": "missed, with an error in a change of 37% (45% among films), against a bar of 15% and 90% for predicting no change", "least_change_taken_as_resolved": "45%"}, "Tauc gap": {"bar": "missed, with an error in a change of 23%, against a bar of 9% and 39% for predicting no change", "least_change_taken_as_resolved": "26%"}, "mean bond length": {"bar": "missed, with an error in a change of 2.7% among films, against a bar of 2% and 22% for predicting no change", "least_change_taken_as_resolved": "4%"}, "mean coordination number": {"bar": "missed, with an error in a change of 13% (15% among films), against a bar of 10% and 69% for predicting no change", "least_change_taken_as_resolved": "17%"}}}, "atoms_in_the_cell": {"Al": 28, "O": 61, "Si": 2, "Y": 10}, "density_g_per_cm3": 3.663, "youngs_modulus_gpa": 127.339, "mean_coordination": 4.85, "mean_bond_length_angstrom": 1.945, "formation_energy_ev_per_atom": -3.382, "static_dielectric_constant": 10.349, "refractive_index": 1.743, "tauc_gap_ev": 5.852, "bulk_modulus_gpa": 109.991, "shear_modulus_gpa": 48.713, "electronic_dielectric_constant": 2.984, "hse06_gap_between_levels_at_gamma_ev": 5.186, "failures": [], "structure_from_the_learned_potential": {"cubic_cell_side_angstrom": 10.679, "positions_angstrom": {"Al": [[8.042, 4.407, 1.318], [2.275, 3.347, 4.164], [10.384, 6.613, 1.566], [4.641, 2.367, 2.634], [0.614, 0.553, 3.909], [9.377, 3.785, 7.734], [9.822, 9.702, 1.78], [4.234, 4.399, 6.185], [5.918, 9.295, 3.721], [3.217, 10.649, 4.187], [4.858, 5.233, 3.053], [1.189, 0.969, 0.7], [8.371, 6.512, 7.644], [0.388, 3.922, 10.341], [6.716, 3.251, 5.007], [9.994, 8.944, 8.753], [10.52, 3.084, 2.488], [2.659, 1.71, 6.459], [1.967, 8.128, 7.83], [9.48, 2.418, 5.278], [0.333, 6.312, 9.221], [10.391, 0.736, 7.406], [1.549, 8.54, 0.555], [7.445, 0.331, 6.224], [2.217, 2.029, 9.158], [3.06, 5.225, 8.948], [4.226, 7.195, 0.658], [5.41, 2.074, 7.762]], "O": [[9.614, 7.164, 8.601], [1.336, 1.516, 7.603], [9.332, 8.076, 1.376], [1.644, 9.801, 4.022], [1.876, 6.371, 8.284], [8.922, 10.251, 6.781], [0.462, 8.877, 7.228], [6.258, 10.059, 2.17], [2.76, 3.538, 5.862], [3.492, 9.12, 8.213], [6.12, 2.459, 3.538], [2.205, 3.818, 9.571], [1.195, 7.49, 1.928], [6.658, 7.703, 3.678], [0.552, 2.143, 10.259], [7.816, 1.962, 5.569], [4.346, 5.118, 7.739], [5.479, 3.107, 6.281], [3.693, 3.76, 3.126], [3.845, 0.825, 2.767], [7.696, 5.598, 0.059], [9.779, 10.203, 3.489], [2.813, 8.076, 6.11], [4.184, 9.156, 3.938], [6.324, 0.584, 7.551], [0.884, 8.169, 9.654], [9.972, 3.877, 6.066], [6.952, 10.334, 4.69], [6.74, 7.076, 7.97], [10.457, 4.59, 8.816], [0.45, 5.711, 0.214], [10.54, 1.055, 5.489], [0.783, 1.579, 2.363], [0.837, 4.097, 3.53], [3.265, 8.67, 0.628], [7.427, 2.729, 0.718], [7.961, 4.815, 7.841], [9.805, 3.659, 1.02], [8.634, 7.057, 5.972], [9.192, 2.692, 3.549], [8.254, 9.342, 9.32], [5.444, 8.768, 6.464], [3.557, 0.06, 5.999], [9.086, 5.682, 2.4], [0.731, 9.997, 1.059], [2.721, 0.893, 10.511], [0.357, 7.073, 4.519], [7.389, 4.838, 4.949], [10.427, 10.627, 9.017], [2.19, 1.575, 4.587], [3.686, 1.974, 7.968], [8.892, 0.349, 1.183], [4.086, 5.884, 10.209], [4.661, 5.504, 4.853], [5.971, 3.018, 9.198], [6.392, 5.03, 2.197], [5.754, 7.951, 0.087], [4.83, 2.333, 0.91], [6.203, 0.633, 10.235], [9.238, 2.064, 7.955], [4.05, 6.608, 2.326]], "Si": [[6.095, 2.228, 10.625], [3.902, 9.206, 6.61]], "Y": [[10.008, 8.79, 5.372], [7.27, 7.229, 1.575], [6.368, 6.791, 5.59], [7.718, 0.926, 2.938], [6.159, 5.351, 9.249], [9.575, 5.446, 4.571], [2.397, 7.656, 3.819], [8.62, 0.826, 9.805], [6.235, 9.095, 8.755], [4.482, 10.509, 0.866]]}}, "structure_relaxed_by_dft": {"cubic_cell_side_angstrom": 10.666, "positions_angstrom": {"Al": [[8.027, 4.406, 1.31], [2.267, 3.336, 4.152], [10.381, 6.593, 1.576], [4.634, 2.364, 2.626], [0.612, 0.553, 3.903], [9.366, 3.777, 7.722], [9.816, 9.685, 1.78], [4.219, 4.398, 6.169], [5.917, 9.281, 3.719], [3.21, 10.634, 4.179], [4.848, 5.23, 3.042], [1.182, 0.965, 0.697], [8.356, 6.504, 7.638], [0.391, 3.919, 10.325], [6.704, 3.235, 4.998], [9.982, 8.933, 8.752], [10.501, 3.087, 2.475], [2.656, 1.708, 6.45], [1.97, 8.132, 7.832], [9.47, 2.414, 5.274], [0.334, 6.307, 9.211], [10.382, 0.719, 7.4], [1.548, 8.528, 0.557], [7.44, 0.326, 6.221], [2.212, 2.02, 9.146], [3.059, 5.218, 8.931], [4.219, 7.187, 0.658], [5.402, 2.076, 7.746]], "O": [[9.606, 7.156, 8.582], [1.336, 1.498, 7.595], [9.332, 8.057, 1.382], [1.64, 9.786, 4.016], [1.878, 6.369, 8.273], [8.913, 10.235, 6.788], [0.468, 8.889, 7.226], [6.257, 10.045, 2.168], [2.748, 3.532, 5.851], [3.493, 9.122, 8.213], [6.111, 2.437, 3.535], [2.203, 3.812, 9.553], [1.204, 7.473, 1.926], [6.649, 7.685, 3.67], [0.553, 2.14, 10.242], [7.807, 1.958, 5.567], [4.346, 5.112, 7.725], [5.459, 3.102, 6.262], [3.689, 3.755, 3.125], [3.833, 0.826, 2.763], [7.695, 5.602, 0.049], [9.763, 10.189, 3.484], [2.81, 8.073, 6.112], [4.184, 9.146, 3.936], [6.313, 0.589, 7.538], [0.879, 8.158, 9.645], [9.962, 3.873, 6.059], [6.958, 10.311, 4.688], [6.73, 7.071, 7.971], [10.444, 4.588, 8.801], [0.455, 5.702, 0.214], [10.519, 1.044, 5.481], [0.776, 1.58, 2.358], [0.836, 4.097, 3.517], [3.261, 8.661, 0.617], [7.422, 2.726, 0.712], [7.949, 4.806, 7.828], [9.787, 3.659, 1.006], [8.618, 7.055, 5.969], [9.183, 2.692, 3.547], [8.248, 9.322, 9.322], [5.448, 8.764, 6.462], [3.557, 0.068, 5.989], [9.074, 5.666, 2.398], [0.737, 9.983, 1.069], [2.715, 0.881, 10.494], [0.35, 7.069, 4.503], [7.368, 4.827, 4.942], [10.42, 10.613, 9.025], [2.177, 1.568, 4.582], [3.68, 1.973, 7.961], [8.882, 0.342, 1.179], [4.079, 5.879, 10.193], [4.633, 5.51, 4.84], [5.966, 3.017, 9.178], [6.377, 5.017, 2.181], [5.74, 7.954, 0.091], [4.824, 2.341, 0.905], [6.188, 0.627, 10.221], [9.23, 2.057, 7.943], [4.043, 6.61, 2.325]], "Si": [[6.087, 2.225, 10.606], [3.904, 9.203, 6.606]], "Y": [[9.996, 8.788, 5.368], [7.264, 7.228, 1.565], [6.355, 6.78, 5.589], [7.719, 0.915, 2.935], [6.149, 5.347, 9.238], [9.556, 5.446, 4.573], [2.4, 7.635, 3.823], [8.609, 0.828, 9.792], [6.226, 9.089, 8.752], [4.477, 10.487, 0.867]]}}, "run_times": ["melt and quench on the learned potential PET-MAD-S 1.6 (with VASP's single points, to correct its pressure), 6 runs (99 to 104 atoms): 4,656 to 5,374 s each on 4 vCPUs (AMD EPYC).", "r²SCAN+rVV10 relaxation in VASP, 6 runs (99 to 104 atoms): 205 to 438 s each on 16 vCPUs (AMD EPYC).", "r²SCAN response to a field in VASP, 4 runs (99 to 104 atoms): 743 to 1,232 s each on 16 vCPUs (AMD EPYC, Intel Xeon).", "r²SCAN+rVV10 force constants in VASP, 4 runs (99 to 104 atoms): 530 to 794 s each on 16 vCPUs (AMD EPYC).", "r²SCAN+rVV10 elastic constants in VASP, 6 runs (99 to 104 atoms): 713 to 954 s each on 16 vCPUs (AMD EPYC, Intel Xeon).", "HSE06 levels in VASP, 4 runs (99 to 104 atoms): 152 to 205 s each on 16 vCPUs (AMD EPYC, Intel Xeon).", "r²SCAN optical spectrum in VASP, 4 runs (99 to 104 atoms): 536 to 1,183 s each on 16 vCPUs (AMD EPYC)."]}